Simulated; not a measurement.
{"formula": "V6Mo5Cr", "space_group": "Cmmm", "property": "relaxed structure and formation energy", "method": {"name": "r²SCAN", "program": "dft", "known_error": "On magnetic metals in our tests, it missed measured formation enthalpies by 0.08 eV per atom and volumes by 2% on average. Its competing phases and elements may have used any of our builds. Put on one zero, their energies agreed within 0.13 meV per atom in nine of ten, but about one magnetic run in fifty ended in another state."}, "notes": ["A learned potential took the relaxation's first steps, and DFT finished it. No distortion of lower symmetry was looked for, except any that an order of spins or orbitals brings, so the crystal may be unstable against one.", "The hull is built from a list of measured and predicted phases of these elements, in the same method. Most of those were relaxed by a learned potential and then loosely by DFT, which in a few left the potential's cell as it was.", "In our tests the cohesive energies of 22 transition metals missed by 0.4 eV per atom on average, and a compound carries its elements' errors in proportion.", "The states at the Fermi level are averaged over about 0.1 eV.", "A label such as V1 counts that element's sites, in the structure's order.", "The formation energy is relative to bcc V, bcc Mo and antiferromagnetic bcc Cr.", "Our list of phases has no other structure of this formula, so none was compared.", "r²SCAN puts the magnetic metals Cr, Fe and Co too low in energy beside many of their compounds, so one that has been made can seem unstable, most of all where that element is among its competing phases. In our tests, the formation energies of CoSb, Co₂P, Zr₂Co, HfCo₂, FeGe, FeSi and Cr₃Si lay about 0.1 to 0.2 eV per atom above measured ones, but those of Pt's alloys with Cr or Fe (CrPt₃, FePt, FePt₃ and Fe₃Pt) lay about as far below.", "r²SCAN can give a metal moments that are too large, or that the real one lacks, and can choose the wrong order."], "structure": {"cell": {"a": 4.279, "b": 12.972, "c": 6.086}, "sites": [["V", "4k", 0, 0, 0.2502], ["V", "8n", 0, 0.3337, 0.2512], ["Mo", "2b", 0.5, 0, 0], ["Mo", "4i", 0, 0.1667, 0], ["Mo", "4j", 0, 0.1641, 0.5], ["Cr", "2c", 0.5, 0, 0.5]], "relaxed_in": "r²SCAN", "before_relaxation": {"source": "a calculated one from the Alexandria database", "space_group": "Cmmm", "cell": {"a": 4.314, "b": 12.937, "c": 6.102}, "sites": [["V", "4k", 0, 0, 0.2542], ["V", "8n", 0, 0.3355, 0.2529], ["Mo", "2b", 0.5, 0, 0], ["Mo", "4i", 0, 0.1668, 0], ["Mo", "4j", 0, 0.1646, 0.5], ["Cr", "2c", 0.5, 0, 0.5]]}}, "values": {"formation_energy_eV_per_atom": -0.091, "energy_above_hull_meV_per_atom": 24, "cohesive_energy_eV_per_atom": 5.06, "band_gap_eV": 0.0, "states_at_fermi_level_per_eV_per_atom": 0.62, "unenhanced_sommerfeld_coefficient_mJ_per_K2_per_mol_of_atoms": 1.45, "density_g_per_cm3": 8.23, "volume_Å3_per_atom": 14.08, "magnetic_order": "antiferromagnetic", "kind_of_order_is_decided_in_this_method": true, "net_moment_μB_per_formula_unit": 0.0, "dimensions_of_bonding": 3, "is_polar": false, "nearest_neighbours_Å": {"V–Cr": 2.62, "V–Mo": 2.62}, "neighbours": {"V1": "6 Mo (2 at 2.62, 2 at 2.63 and 2 at 2.64 Å), 2 Cr at 2.62 Å and 6 V (5 at 3.04 and 1 at 3.05 Å)", "V2": "7 Mo at 2.62 to 2.67 Å, 1 Cr at 2.64 Å and 6 V at 3.03 to 3.06 Å", "Mo1": "8 V (4 at 2.63 and 4 at 2.64 Å), 4 Mo at 3.04 Å and 2 Cr at 3.04 Å", "Mo2": "8 V (4 at 2.63, 2 at 2.64 and 2 at 2.65 Å) and 6 Mo at 3.04 Å", "Mo3": "8 V (6 at 2.62 and 2 at 2.67 Å), 2 Cr at 3.02 Å and 4 Mo (2 at 3.04 and 2 at 3.09 Å)", "Cr": "8 V (4 at 2.62 and 4 at 2.64 Å) and 6 Mo (4 at 3.02 and 2 at 3.04 Å)"}, "lowest_mixture_of_other_formulas": [{"formula": "VMo", "space_group": "Pm-3m", "share_of_atoms": 0.5, "formation_energy_eV_per_atom": -0.13, "structure_is_from": "OQMD"}, {"formula": "V3Mo2", "space_group": "R-3m", "share_of_atoms": 0.417, "formation_energy_eV_per_atom": -0.121, "structure_is_by_analogy": true}, {"formula": "Cr", "share_of_atoms": 0.083}], "energy_above_that_mixture_meV_per_atom": 24}, "notes_on_the_results": {"notes": ["The relaxed crystal is itself among the listed phases, one from Alexandria."]}, "run_times": {"relaxation_and_ground_state": ["The learned potential PET-OMat, first guess at the structure, which DFT may not use (12 atoms): 12 s on 4 vCPUs (AMD EPYC).", "r²SCAN single point, 18 runs (12 atoms): from 14 s (192 k-points, light settings) to 42 s (192 k-points, spin-polarised, light settings) on 4 vCPUs (AMD EPYC), summing to 9.7 min.", "r²SCAN single point, 31 runs: from 9 s (12 atoms, 192 k-points, spin-polarised, light settings) to 1.8 min (24 atoms, 270 k-points, spin-polarised) on 16 vCPUs, summing to 12 min.", "r²SCAN relaxation, 10 runs: from 15 s (12 atoms, 216 k-points, 6 steps) to 1.9 min (24 atoms, 270 k-points, spin-polarised, 5 steps) on 16 vCPUs (AMD EPYC), summing to 7.4 min.", "r²SCAN single point, 2 runs (12 atoms, spin-polarised, light settings): 95 s (162 k-points) and 2.0 min (192 k-points) on 4 vCPUs (AMD EPYC).", "r²SCAN single point with band energies (24 atoms, 288 k-points, bands at 114 k-points, spin-polarised): 84 s on 16 vCPUs (AMD EPYC).", "Together these used 6.5 vCPU-hours."]}}